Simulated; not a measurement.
{"formula": "Li3Tl3CdI8", "space_group": "R-3m", "property": "Bader charges", "method": {"name": "r²SCAN+rVV10, with Bader's analysis of the density", "program": "our DFT code", "known_error": "In our tests on over 100 crystals, our DFT code's and VASP's mean charges of an element differed by 0.01 e in the median, and by about 0.3 e at most, in perchlorates, where our DFT code's match a calculation with all the electrons."}, "notes": ["Sites are numbered by element in the order of the structure's list, and are given only where an element's atoms differ by 0.05 e or more.", "A Bader charge is not an oxidation state: in a salt it's usually smaller, and in an alloy it also counts how the atoms share the space.", "Our own script averages the atoms' charges, and gives any maximum of the density on a bond between two like atoms of a non-metal or metalloid to those atoms.", "The values leave out spin–orbit coupling.", "The remaining notes are on the crystal's structure and ground state.", "Without spin–orbit coupling, the gap in r²SCAN+rVV10 of a halide of Tl or Pb is typically about 10% too narrow.", "With spin–orbit coupling a gap in r²SCAN+rVV10 is usually too narrow, so it needn't be nearer the real one than the gap without."], "structure": {"cell": {"a": 8.711, "c": 24.102}, "sites": [["Li", "9d", 0.5, 0, 0.5], ["Tl", "9e", 0.5, 0, 0], ["Cd", "3b", 0, 0, 0.5], ["I", "6c", 0, 0, 0.235], ["I", "18h", 0.1658, 0.8342, 0.098]], "relaxed_in": "r²SCAN+rVV10", "starting_structure": "a calculated one from the Alexandria database"}, "values": {"mean_charges_e": {"Li": 0.91, "Tl": 0.59, "Cd": 0.92, "I": -0.68}, "charges_of_unlike_sites_e": {"I1": -0.74, "I2": -0.65}, "mean_basin_volumes_Å3": {"Li": 4.3, "Tl": 33.2, "Cd": 19.0, "I": 48.2}}, "ground_state": {"method": "r²SCAN+rVV10", "program": "our DFT code", "energy_above_hull_meV_per_atom": 38, "magnetic_order": "none"}, "notes_on_the_results": {"notes": ["The basins leave out 2% of the cell, where the density is under 0.001 electrons per bohr³."]}, "run_times": {"this_property": ["Our DFT code, r²SCAN+rVV10 single point with Bader charges (15 atoms, 108 k-points): 19 s on 16 vCPUs (Intel Xeon)."]}}